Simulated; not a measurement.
{"material": "HfO2 with Ca on 6.25% of the cation sites and compensating vacancies on 3.12% of the O sites, as a (111) film at 0% biaxial strain", "series": ["HfO2 with n Ca on cation sites and n anion vacancies, in a cell of 32 formula units, as a (111) film at 0% strain: the number n changes", "Fluorite oxides with 2 Ca on cation sites and 2 anion vacancies, in a cell of 32 formula units, as a (111) film at 0% strain: the host changes", "HfO2 with 2 X on cation sites and 2 anion vacancies, in a cell of 32 formula units, as a (111) film at 0% strain: the element X changes", "HfO2 with 2 Ca on cation sites and 2 anion vacancies, in a cell of 32 formula units, as a (111) film: the strain changes"], "method": "Plane-wave PAW DFT in our DFT code, with static nuclei, in a neutral periodic cell of 32 formula units, Hf30Ca2O62. Structures were searched with the learned potential PET-MAD, which also proposed the steps, and relaxed on r²SCAN+rVV10's forces at the k-point (¼, ¼, ¼). Values in r²SCAN, PBEsol and LDA are each relaxed again in that functional, on its own lattice, and HSE06's are single points on the r²SCAN+rVV10 structures. Energies, gaps and charges are taken on four k-points that include Γ, after a search for lower electronic states, which also tries spin in the main method, and in the others if the gap is narrow. A gap is between the last filled and the first empty level there, a defect's included. The smooth cutoff is centred at 570 eV, or 510 eV in HSE06. The film is a bulk cell with no surfaces, whose plane is held at this strain from the same composition's stress-free polar phase (positive is tensile). It can stretch and shear out of that plane. The polar phase's long axis is a, its polar and spacer layers alternate along b, and its polar axis is c. Space groups are those of the pure oxides. The starting state was tested for a plateau by relaxing its atoms further, towards 0.001 eV/Å, and then its cell if they moved, and any fall of over 0.5 meV per formula unit was kept. The reversed states and any minimum on a route weren't tested so. The cations are in one fixed quasi-random arrangement. Coordinations are Hoppe's effective ones, with their weighted bond lengths. The dopants' and vacancies' sites aren't searched again in the reversed state, so it can differ in energy. Uniform reversal is a climbing elastic band on which the rows of anions along c are held in step, as is the ions' net shift along a and b. The atoms are otherwise free. A barrier is its top over the starting state. That top wasn't tested for a second unstable direction, so a lower way may lie beside it. The polarisation is half the charge that a reversal moves along c, by Berry phases. Those phases, and the images' and the reversed state's energies, are at (¼, ¼, ¼). The steepest slope is the field along c at which the band's own path would run downhill throughout. Nothing is relaxed in a field, so it only estimates the intrinsic coercive field. Real films switch by nuclei and moving walls, at lower fields. The free path holds no atoms, and its barrier depends on the cell's size. It was searched with PET-MAD, on which its way between the saddles rests. The other methods have only the saddle that is highest in the main one.", "known_errors": ["The checks against measurements give mean differences, for r²SCAN+rVV10 unless another method is named. Our marks were set beforehand. A value's is in brackets, and changes between compositions or stresses have to be within 50% of their size, with 80% going the right way.", "The polarisation by the tetragonal route, against spontaneous ones inferred from Y-doped HfO2 films: 12% off on 3 values (mark 20%). This met our marks.", "That polarisation, against √3 times the remanent one of (111) HfO2 films with Ce, Y or Zr: 2.1 times as large on 5 values (mark 20%); the changes are 46% off; 2 of 2 go the right way. This missed our marks. A remanent value counts only the part of a film that is polar and switches.", "The steepest slope of a uniform reversal's energy against its polarisation, on the route where it's least, against the coercive fields along c of (111) HfO2 films with Ce, Y or Zr: 7.7 times as large on 5 values (mark 50%). This missed our marks. Films switch by nuclei and moving walls.", "Barriers have no measured values. Other dopants weren't checked, nor the effects of vacancies or strain.", "VASP's r²SCAN+rVV10 differs by 4% on 22 barriers (of 74 meV per formula unit on average).", "In undoped crystals, on 24 barriers (of 106 meV per formula unit on average), the differences from the RPA are 5% for r²SCAN+rVV10, 7% for r²SCAN, 5% for PBEsol, 9% for LDA and 12% for HSE06.", "The free path is searched twice, the second time harder, and the lower sound one is kept. ", "Our DFT code warns that the Berry phases' mesh is coarse, but 2×2×4 k-points changed 15 polarisations by 0.3% at most.", "Another quasi-random arrangement of the dopants changed 48 uniform barriers by 11% on average, and 37 meV per formula unit at most."], "starting_state": {"r²SCAN+rVV10": {"a_b_c_A": [5.238, 5.023, 5.088], "volume_per_cation_site_A3": 33.47, "by_element": {"Ca": {"coordination": 5.9, "bond_A": 2.303, "bader_charge_e": 1.58}, "Hf": {"coordination": 6.6, "bond_A": 2.124, "bader_charge_e": 2.72}, "O": {"coordination": 3.4, "bond_A": 2.129, "bader_charge_e": -1.37}}, "mean_anion_shifts_from_fluorite_A": {"tetragonal_along_a": 0.335, "polar_along_c": 0.266, "antipolar_along_c": 0.269}, "mean_stress_in_the_plane_GPa": 0.2}, "gap_eV": {"r²SCAN+rVV10": 4.0, "HSE06": 5.16}}, "uniform_reversal": {"by the tetragonal structure": {"motion": "The threefold oxygens go back through their fluorite sites, and the same layers end polar.", "barrier_meV_per_formula_unit": {"r²SCAN+rVV10": 58.3, "r²SCAN": 54.9, "PBEsol": 52.1, "LDA": 54.4, "HSE06": 50.4}, "polarisation_uC_per_cm2": {"r²SCAN+rVV10": 44.7, "r²SCAN": 43.4, "PBEsol": 45.2, "LDA": 47.3}, "steepest_slope_as_a_field_there_and_back_MV_per_cm": {"r²SCAN+rVV10": [16.1, 10.8], "r²SCAN": [16.3, 10.2], "PBEsol": [15.5, 10.5], "LDA": [15.4, 11.1]}, "reversed_state's_energy_meV_per_formula_unit": {"r²SCAN+rVV10": 42.7, "r²SCAN": 40.8, "PBEsol": 37.8, "LDA": 39.0}, "r²SCAN+rVV10": {"tetragonal_minimum": "a distorted one, in which only 22% of the Hf and Zr that could have eight bonds keep them", "polarisation_normal_to_the_film_uC_per_cm2": 25.9, "anions'_mean_travel_against_the_cations_A": 0.495, "effective_charge_of_an_anion_over_that_travel_e": -1.95, "images": {"charge_switched_uC_per_cm2": [0.0, 6.5, 14.7, 23.8, 31.5, 39.3, 45.9, 51.9, 59.7, 68.6, 76.4, 83.0, 89.3], "energy_meV_per_formula_unit": [0.0, 14.8, 38.2, 45.7, 40.0, 26.2, 14.9, 22.5, 39.6, 55.5, 58.5, 54.4, 42.7], "largest_force_left_eV_per_A": 0.06}}, "top": {"r²SCAN+rVV10": {"a_b_c_A": [5.232, 5.066, 5.083], "angles_deg": [89.5, 90.1, 89.6], "volume_per_cation_site_A3": 33.68, "by_element": {"Ca": {"coordination": 6.2, "bond_A": 2.306, "bader_charge_e": 1.58}, "Hf": {"coordination": 6.4, "bond_A": 2.122, "bader_charge_e": 2.73}, "O": {"coordination": 3.3, "bond_A": 2.127, "bader_charge_e": -1.37}}, "mean_anion_shifts_from_fluorite_A": {"tetragonal_along_a": 0.311, "polar_along_c": -0.152, "antipolar_along_c": -0.141}, "mean_stress_in_the_plane_GPa": 0.1}, "gap_eV": {"r²SCAN+rVV10": 4.24, "HSE06": 5.38}}}, "with the layers changing roles": {"motion": "The spacer layers turn polar as the polar ones turn into spacers. Halfway is the Pbcn structure, or the tetragonal one where the antipolar shift vanishes.", "barrier_meV_per_formula_unit": {"r²SCAN+rVV10": 68.8, "r²SCAN": 67.7, "PBEsol": 65.0, "LDA": 64.8, "HSE06": 64.9}, "polarisation_uC_per_cm2": {"r²SCAN+rVV10": 46.9, "r²SCAN": 45.0, "PBEsol": 47.2, "LDA": 49.5}, "steepest_slope_as_a_field_there_and_back_MV_per_cm": {"r²SCAN+rVV10": [11.6, 5.8], "r²SCAN": [11.5, 6.0], "PBEsol": [11.2, 5.0], "LDA": [10.5, 4.6]}, "reversed_state's_energy_meV_per_formula_unit": {"r²SCAN+rVV10": 44.3, "r²SCAN": 43.2, "PBEsol": 44.7, "LDA": 48.1}, "antipolar_shift_near_halfway_A": {"r²SCAN+rVV10": 0.05, "r²SCAN": 0.05, "PBEsol": 0.05, "LDA": 0.04}, "r²SCAN+rVV10": {"polarisation_normal_to_the_film_uC_per_cm2": 27.2, "anions'_mean_travel_against_the_cations_A": 0.518, "effective_charge_of_an_anion_over_that_travel_e": -1.96, "images": {"charge_switched_uC_per_cm2": [0.0, 5.4, 11.0, 16.7, 22.7, 29.1, 36.9, 47.2, 56.8, 65.8, 76.1, 85.5, 93.9], "energy_meV_per_formula_unit": [0.0, 6.1, 19.0, 31.7, 41.2, 46.9, 49.9, 54.4, 64.2, 68.8, 62.2, 51.0, 44.3], "largest_force_left_eV_per_A": 0.04}}, "top": {"r²SCAN+rVV10": {"a_b_c_A": [5.208, 5.062, 5.067], "angles_deg": [89.8, 90.6, 90.0], "volume_per_cation_site_A3": 33.39, "by_element": {"Ca": {"coordination": 6.3, "bond_A": 2.31, "bader_charge_e": 1.58}, "Hf": {"coordination": 6.3, "bond_A": 2.12, "bader_charge_e": 2.73}, "O": {"coordination": 3.3, "bond_A": 2.127, "bader_charge_e": -1.37}}, "mean_anion_shifts_from_fluorite_A": {"tetragonal_along_a": 0.279, "polar_along_c": -0.09, "antipolar_along_c": 0.125}, "mean_stress_in_the_plane_GPa": -1.2}, "gap_eV": {"r²SCAN+rVV10": 4.3, "HSE06": 5.43}}}, "across the cation planes": {"motion": "The threefold oxygens go on through a plane of cations, by the Pbcm structure. That moves charge the opposite way to the other two routes.", "barrier_meV_per_formula_unit": {"r²SCAN+rVV10": 157.1, "r²SCAN": 165.7, "PBEsol": 156.1, "LDA": 157.2, "HSE06": 178.0}, "polarisation_uC_per_cm2": {"r²SCAN+rVV10": 64.8, "r²SCAN": 65.6, "PBEsol": 64.5, "LDA": 64.4}, "steepest_slope_as_a_field_there_and_back_MV_per_cm": {"r²SCAN+rVV10": [19.9, 19.0], "r²SCAN": [20.6, 19.8], "PBEsol": [20.0, 19.2], "LDA": [20.9, 20.0]}, "reversed_state's_energy_meV_per_formula_unit": {"r²SCAN+rVV10": 0.0, "r²SCAN": 0.0, "PBEsol": 0.0, "LDA": 0.0}, "r²SCAN+rVV10": {"polarisation_normal_to_the_film_uC_per_cm2": 37.6, "anions'_mean_travel_against_the_cations_A": 0.697, "effective_charge_of_an_anion_over_that_travel_e": -2.0, "images": {"charge_switched_uC_per_cm2": [0.0, 6.8, 16.5, 29.2, 44.6, 61.9, 81.5, 99.0, 112.7, 122.8, 129.5], "energy_meV_per_formula_unit": [0.0, 8.5, 43.3, 94.2, 139.7, 157.0, 138.2, 94.5, 44.1, 8.4, 0.0], "largest_force_left_eV_per_A": 0.04}}, "top": {"r²SCAN+rVV10": {"a_b_c_A": [5.28, 4.974, 5.042], "angles_deg": [91.0, 90.0, 90.1], "volume_per_cation_site_A3": 33.1, "by_element": {"Ca": {"coordination": 5.3, "bond_A": 2.304, "bader_charge_e": 1.59}, "Hf": {"coordination": 6.1, "bond_A": 2.111, "bader_charge_e": 2.71}, "O": {"coordination": 3.1, "bond_A": 2.107, "bader_charge_e": -1.36}}, "mean_anion_shifts_from_fluorite_A": {"tetragonal_along_a": 0.337, "polar_along_c": 0.594, "antipolar_along_c": 0.593}, "mean_stress_in_the_plane_GPa": 1.5}, "gap_eV": {"r²SCAN+rVV10": 3.85, "HSE06": 4.92}}}}, "easiest_uniform_route": {"r²SCAN+rVV10": "by the tetragonal structure", "r²SCAN": "by the tetragonal structure", "PBEsol": "by the tetragonal structure", "LDA": "by the tetragonal structure", "HSE06": "by the tetragonal structure"}, "lowest_free_path_found": {"search": "PET-MAD relaxed 14 paths, towards 3 reversed states. The one that was kept, by its r²SCAN+rVV10 top, began as the route across the cation planes, taken by single rows of oxygen. It has 8 high summits in PET-MAD, of which r²SCAN+rVV10 refined 1.", "barrier_meV_per_formula_unit": {"r²SCAN+rVV10": 28.0, "r²SCAN": 32.9, "PBEsol": 29.2, "LDA": 27.7, "HSE06": 36.2}, "PET-MAD": {"deepest_well_on_the_way_under_both_polar_states_meV_per_formula_unit": 15}, "r²SCAN+rVV10": {"barrier_eV_per_cell": 0.9, "barrier_over_the_lowest_uniform_one": 0.48, "rows_of_oxygen_at_the_top": {"under a fifth of the way": 2, "on their way": 2, "over four fifths of the way": 4}}, "top": {"r²SCAN+rVV10": {"a_b_c_A": [5.238, 4.998, 5.088], "angles_deg": [90.2, 90.0, 90.3], "volume_per_cation_site_A3": 33.31, "by_element": {"Ca": {"coordination": 5.7, "bond_A": 2.306, "bader_charge_e": 1.59}, "Hf": {"coordination": 6.5, "bond_A": 2.127, "bader_charge_e": 2.72}, "O": {"coordination": 3.3, "bond_A": 2.13, "bader_charge_e": -1.37}}, "mean_anion_shifts_from_fluorite_A": {"tetragonal_along_a": 0.325, "polar_along_c": 0.727, "antipolar_along_c": 0.725}, "mean_stress_in_the_plane_GPa": 1.7}, "gap_eV": {"r²SCAN+rVV10": 4.03, "HSE06": 5.19}}}, "changes": {"from": "HfO2 with Ca on 6.25% of the cation sites and compensating vacancies on 3.12% of the O sites, stress-free", "the barrier to uniform reversal by the tetragonal structure, in meV per formula unit": {"r²SCAN+rVV10": 0.4, "r²SCAN": -1.1, "PBEsol": -1.1, "LDA": 0.4, "HSE06": -1.0, "methods_agree_on_the_sign": "too close to tell"}, "the barrier to uniform reversal with the layers changing roles, in meV per formula unit": {"r²SCAN+rVV10": 1.2, "r²SCAN": 0.9, "PBEsol": 1.1, "LDA": 1.3, "HSE06": 2.4, "methods_agree_on_the_sign": "too close to tell", "note": "The other case's record lists a doubt on this."}, "the barrier to uniform reversal across the cation planes, in meV per formula unit": {"r²SCAN+rVV10": 2.2, "r²SCAN": 1.5, "PBEsol": 1.9, "LDA": 3.5, "HSE06": -0.7, "methods_agree_on_the_sign": "too close to tell"}, "the barrier on the lowest free path found, in meV per formula unit": {"r²SCAN+rVV10": 1.4, "r²SCAN": 1.4, "PBEsol": 1.2, "LDA": 1.2, "HSE06": -0.5, "methods_agree_on_the_sign": "too close to tell"}, "the polarisation that reverses by the tetragonal structure, in μC/cm²": {"r²SCAN+rVV10": 0.1, "r²SCAN": 0.1, "PBEsol": 0.1, "LDA": 0.2, "methods_agree_on_the_sign": "too close to tell"}, "the polarisation that reverses across the cation planes, in μC/cm²": {"r²SCAN+rVV10": 0.0, "r²SCAN": 0.0, "PBEsol": 0.0, "LDA": 0.0, "methods_agree_on_the_sign": "too close to tell"}}, "r²SCAN+rVV10_structure_at_the_top_by_the_tetragonal_structure": {"cell_A": [[10.463, 0.086, -0.004], [-0.019, 10.131, -0.004], [-0.019, 0.086, 10.166]], "fractional_positions": {"Ca": "0.9754 0.0059 0.0269; 0.2544 0.5064 0.2803", "Hf": "0.9884 0.0081 0.5363; 0.0147 0.2408 0.2773; 0.0106 0.2555 0.7794; 0.9893 0.5110 0.0365; 0.9816 0.5048 0.5220; 0.0085 0.7572 0.2746; 0.0289 0.7238 0.7745; 0.2529 0.0024 0.2724; 0.2623 0.0013 0.7731; 0.2230 0.2248 0.0144; 0.2349 0.2461 0.5260; 0.2702 0.5034 0.7875; 0.2368 0.7414 0.0355; 0.2326 0.7364 0.5240; 0.4854 0.0131 0.0295; 0.4827 0.0031 0.5199; 0.5062 0.2418 0.2837; 0.4970 0.2502 0.7717; 0.5178 0.5234 0.0105; 0.4883 0.5074 0.5193; 0.5104 0.7410 0.2725; 0.5010 0.7453 0.7588; 0.7631 0.0127 0.2871; 0.7590 0.0395 0.7743; 0.7293 0.2501 0.0374; 0.7360 0.2523 0.5291; 0.7596 0.5070 0.2813; 0.7682 0.5226 0.7803; 0.7536 0.7556 0.0418; 0.7467 0.7602 0.5294", "O": "0.1319 0.1162 0.1507; 0.1016 0.0985 0.3937; 0.1419 0.1064 0.6442; 0.1115 0.1125 0.8902; 0.0946 0.3569 0.1140; 0.1585 0.3402 0.3734; 0.0686 0.3469 0.6104; 0.1703 0.3485 0.8605; 0.1273 0.6184 0.1459; 0.0970 0.6228 0.4088; 0.1385 0.6034 0.6563; 0.1266 0.6025 0.9042; 0.0962 0.8570 0.1315; 0.1730 0.8523 0.3721; 0.0785 0.8492 0.6240; 0.1639 0.8496 0.8687; 0.3775 0.1602 0.1459; 0.3516 0.1319 0.4012; 0.3891 0.1300 0.6512; 0.3557 0.1324 0.8964; 0.4158 0.3864 0.3790; 0.3288 0.3853 0.6324; 0.4106 0.3933 0.8936; 0.3935 0.6284 0.1417; 0.3684 0.6532 0.4073; 0.3860 0.6259 0.6525; 0.3719 0.6448 0.8979; 0.3307 0.9076 0.1036; 0.4238 0.9067 0.3488; 0.3330 0.8848 0.6167; 0.4423 0.9074 0.8561; 0.6277 0.1092 0.1541; 0.6083 0.1118 0.4054; 0.6315 0.1266 0.6505; 0.6050 0.1311 0.9006; 0.5612 0.3609 0.1273; 0.6679 0.3494 0.3683; 0.5755 0.3620 0.6266; 0.6603 0.3937 0.8905; 0.6443 0.6141 0.1456; 0.6049 0.6038 0.3893; 0.6401 0.6224 0.6443; 0.6249 0.6550 0.8921; 0.5813 0.8523 0.1024; 0.6643 0.8514 0.3680; 0.5862 0.8651 0.6226; 0.7869 0.8984 0.9035; 0.8669 0.1525 0.1616; 0.8590 0.1387 0.4116; 0.8889 0.1460 0.6549; 0.8530 0.1695 0.8958; 0.8262 0.4072 0.1082; 0.9167 0.3987 0.3611; 0.8189 0.4079 0.6175; 0.9285 0.4202 0.8564; 0.8876 0.6363 0.1634; 0.8466 0.6312 0.4123; 0.8916 0.6446 0.6552; 0.8789 0.6550 0.9106; 0.8422 0.8832 0.1581; 0.9118 0.8895 0.3930; 0.8294 0.9100 0.6319"}}, "run_times": ["tighter r²SCAN+rVV10 relaxations of the phases in our DFT code, 5 runs (94 atoms): 61 to 160 s each on 8 vCPUs (AMD EPYC 9755, Intel Xeon).", "one route's r²SCAN+rVV10 relaxations and elastic bands in our DFT code, with starts and steps from PET-MAD, 4 runs (94 atoms): 751 to 1,710 s each on 8 vCPUs (AMD EPYC 9755).", "a search for paths with PET-MAD, and its r²SCAN+rVV10 saddles in our DFT code, 2 runs (94 atoms): 1,091 to 2,292 s each on 16 vCPUs (AMD EPYC 9755, Intel Xeon 6975P-C).", "r²SCAN+rVV10 single points in our DFT code, with a search for lower electronic states and Bader charges (94 atoms): 2,309 s on 8 vCPUs (AMD EPYC 9755).", "the phases, bands and saddle relaxed again in r²SCAN, in our DFT code, with steps from PET-MAD (94 atoms): 2,075 s on 8 vCPUs (AMD EPYC 9755).", "tighter r²SCAN relaxations of the phases in our DFT code (94 atoms): 326 s on 8 vCPUs (AMD EPYC 9755).", "r²SCAN single points in our DFT code, with a search for lower electronic states (94 atoms): 896 s on 8 vCPUs (AMD EPYC 9755).", "the phases, bands and saddle relaxed again in PBEsol, in our DFT code, with steps from PET-MAD (94 atoms): 1,816 s on 8 vCPUs (AMD EPYC 9755).", "tighter PBEsol relaxations of the phases in our DFT code (94 atoms): 249 s on 8 vCPUs (AMD EPYC 9755).", "PBEsol single points in our DFT code, with a search for lower electronic states (94 atoms): 211 s on 8 vCPUs (AMD EPYC 9755).", "the phases, bands and saddle relaxed again in LDA, in our DFT code, with steps from PET-MAD (94 atoms): 2,052 s on 8 vCPUs (AMD EPYC 9755).", "tighter LDA relaxations of the phases in our DFT code (94 atoms): 178 s on 8 vCPUs (AMD EPYC 9755).", "LDA single points in our DFT code, with a search for lower electronic states (94 atoms): 245 s on 8 vCPUs (AMD EPYC 9755).", "HSE06 single points in our DFT code, with a search for lower electronic states (94 atoms): 70 s on one H100.", "r²SCAN+rVV10 single points in our DFT code, with a search for lower electronic states and Berry phases (94 atoms): 2,782 s on 8 vCPUs (AMD EPYC 9755).", "r²SCAN single points in our DFT code, with a search for lower electronic states and Berry phases (94 atoms): 2,701 s on 8 vCPUs (AMD EPYC 9755).", "PBEsol single points in our DFT code, with a search for lower electronic states and Berry phases (94 atoms): 823 s on 8 vCPUs (AMD EPYC 9755).", "LDA single points in our DFT code, with a search for lower electronic states and Berry phases (94 atoms): 684 s on 8 vCPUs (AMD EPYC 9755)."]}